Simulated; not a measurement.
{"series": "Ga through openings in monolayer 1H-NbS₂", "what_changes": "the opening", "about": "These values are gathered from the members' own records, and the series may have further members that aren't given here. A pair of members is compared in the methods that have both. The methods disagree on it if two put it in opposite orders, each by more than any stated margin, and it's otherwise too close to tell if one is within that margin. Signs are counted likewise. A percentage is null where the mean size is within the margin. Agreement between methods doesn't show that they're right.", "quantities": [{"quantity": "the barrier for one neutral atom to pass through, from where it lands on the upper face (0 where it falls into the opening; a low one can hide a deep trap, as it leaves out the energy to get away), in eV", "methods_and_checks": ["Plane-wave PAW DFT in our DFT code, on a neutral, free-standing sheet. r²SCAN+rVV10 (in TaS₂ and NbS₂, rev-vdW-DF2) relaxed the minima and paths, which the learned potential PET-MAD-S 1.6 proposed, and the other functionals are single points at its structures. The barriers are unchecked, as we found no measured one for a metal's passage through a known opening. Against related measurements, mostly on supported sheets or bulk crystals, r²SCAN+rVV10 missed two of our marks. Taking a top under the free atom's energy plus 0.3 eV as passable, it gave 4 of 5 reported outcomes (3 of them inferred with DFT's help), but not the only one that was blocked, Au at bilayer silica. For K on graphene it gave a binding 46% (0.46 eV) stronger, and a height just over 7% lower, than those on graphite, against marks of 25% and 7%. It met our marks on 6 bond lengths in graphene's holes (1.2% off on average; 4 are EXAFS fits of N-doped carbon powders) and on adatoms' sites and magnetism (5 of 6 right, but not Co's site). The search can miss a lower path or minimum. A second one, with other random starts and twice the effort, moved 5 of 58 random cases' barriers by over 0.1 eV: one down by 0.4 eV (53%), and four up by 8 to 14%. Another learned potential led DFT to a barrier over 0.1 eV lower in 2 of 27 (by 4 to 5%), and to such a deeper minimum in 1 of 28 (by 7% of its binding). Cells about twice as large moved 10 barriers by 0.05 eV on average (1.5% of their mean, but 45% of the smallest), and their binding energies by up to 7%, though the cases that depend most on the k-mesh weren't among them. In 4 cases VASP, on the same structures, differed by up to 0.02 eV in the barrier (at most 8%) and up to 0.13 eV in the binding energy (29% of that one)."], "members": [{"member": "no defect", "rev-vdW-DF2": 4.16, "r²SCAN+rVV10": 4.32, "RPBE": 4.16}, {"member": "one S vacancy in the upper face", "rev-vdW-DF2": 3.12, "r²SCAN+rVV10": 2.96, "RPBE": 3.11}, {"member": "two S vacancies, one in each face and as close as they can be", "rev-vdW-DF2": 1.38, "RPBE": 1.53}]}, {"quantity": "the atom's binding energy in the deepest minimum that was found at the opening with the sheet's atoms in their places, from the free atom (positive where it binds), in eV", "methods_and_checks": ["Plane-wave PAW DFT in our DFT code, on a neutral, free-standing sheet. r²SCAN+rVV10 (in TaS₂ and NbS₂, rev-vdW-DF2) relaxed the minima and paths, which the learned potential PET-MAD-S 1.6 proposed, and the other functionals are single points at its structures. The barriers are unchecked, as we found no measured one for a metal's passage through a known opening. Against related measurements, mostly on supported sheets or bulk crystals, r²SCAN+rVV10 missed two of our marks. Taking a top under the free atom's energy plus 0.3 eV as passable, it gave 4 of 5 reported outcomes (3 of them inferred with DFT's help), but not the only one that was blocked, Au at bilayer silica. For K on graphene it gave a binding 46% (0.46 eV) stronger, and a height just over 7% lower, than those on graphite, against marks of 25% and 7%. It met our marks on 6 bond lengths in graphene's holes (1.2% off on average; 4 are EXAFS fits of N-doped carbon powders) and on adatoms' sites and magnetism (5 of 6 right, but not Co's site). The search can miss a lower path or minimum. A second one, with other random starts and twice the effort, moved 5 of 58 random cases' barriers by over 0.1 eV: one down by 0.4 eV (53%), and four up by 8 to 14%. Another learned potential led DFT to a barrier over 0.1 eV lower in 2 of 27 (by 4 to 5%), and to such a deeper minimum in 1 of 28 (by 7% of its binding). Cells about twice as large moved 10 barriers by 0.05 eV on average (1.5% of their mean, but 45% of the smallest), and their binding energies by up to 7%, though the cases that depend most on the k-mesh weren't among them. In 4 cases VASP, on the same structures, differed by up to 0.02 eV in the barrier (at most 8%) and up to 0.13 eV in the binding energy (29% of that one)."], "members": [{"member": "no defect", "rev-vdW-DF2": 3.43, "r²SCAN+rVV10": 3.22, "RPBE": 2.85}, {"member": "one S vacancy in the upper face", "note": "In rev-vdW-DF2 a minimum away from the opening lies 0.13 eV deeper.", "rev-vdW-DF2": 3.03, "r²SCAN+rVV10": 3.08, "RPBE": 2.53}, {"member": "two S vacancies, one in each face and as close as they can be", "rev-vdW-DF2": 3.06, "r²SCAN+rVV10": 3.28, "RPBE": 2.48}], "agreement": {"margin": 0.1, "all methods": {"on_each_member's_sign": {"agree": 3, "disagree": 0}, "on_each_pair's_order": {"agree": 1, "disagree": 0, "too_close_to_tell": 2}}, "r²SCAN+rVV10 against rev-vdW-DF2": {"on_each_member's_sign": {"agree": 3, "disagree": 0}, "on_each_pair's_order": {"agree": 1, "disagree": 0, "too_close_to_tell": 2}, "mean_difference": 0.02, "mean_absolute_difference_as_percent_of_the_mean_size": 5.0, "mean_absolute_difference_in_changes_between_members_as_percent_of_their_mean_size": 107.5}, "RPBE against rev-vdW-DF2": {"on_each_member's_sign": {"agree": 3, "disagree": 0}, "on_each_pair's_order": {"agree": 2, "disagree": 0, "too_close_to_tell": 1}, "mean_difference": -0.553, "mean_absolute_difference_as_percent_of_the_mean_size": 17.4, "mean_absolute_difference_in_changes_between_members_as_percent_of_their_mean_size": 20.0}}}]}